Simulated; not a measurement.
{"formula": "BaMg2AuZn", "space_group": "I4mm", "property": "relaxed structure and formation energy", "method": {"name": "r²SCAN", "program": "dft", "known_error": "On alloys and other crystals with few anions or none in our tests, it missed measured formation enthalpies by 0.05 eV per atom and volumes by 1.5% on average. Its competing phases and elements may have used any of our builds. Put on one zero, their energies agreed within 0.13 meV per atom in nine of ten, but about one magnetic run in fifty ended in another state."}, "notes": ["A learned potential took the relaxation's first steps, and DFT finished it. No distortion of lower symmetry was looked for, except any that an order of spins or orbitals brings, so the crystal may be unstable against one.", "The values with spin–orbit coupling rest on a further run, with no atom moved. All the others leave it out.", "The hull is built from a list of measured and predicted phases of these elements, in the same method. Most of those were relaxed by a learned potential and then loosely by DFT, which in a few left the potential's cell as it was.", "In our tests the cohesive energies of 22 transition metals missed by 0.4 eV per atom on average, and a compound carries its elements' errors in proportion.", "The states at the Fermi level are averaged over about 0.1 eV.", "The formation energy is relative to bcc Ba, hcp Mg, fcc Au and hcp Zn.", "Our list of phases has no other structure of this formula, so none was compared."], "values": {"formation_energy_eV_per_atom": -0.401, "energy_above_hull_meV_per_atom": 39, "cohesive_energy_eV_per_atom": 2.47, "band_gap_eV": 0.0, "states_at_fermi_level_per_eV_per_atom": 0.69, "unenhanced_sommerfeld_coefficient_mJ_per_K2_per_mol_of_atoms": 1.63, "density_g_per_cm3": 5.84, "volume_Å3_per_atom": 25.51, "magnetic_order": "none", "formation_energy_with_spin_orbit_eV_per_atom": -0.408, "band_gap_with_spin_orbit_eV": 0.0, "states_at_fermi_level_with_spin_orbit_per_eV_per_atom": 0.66, "dimensions_of_bonding": 3, "is_polar": true, "nearest_neighbours_Å": {"Au–Zn": 2.76, "Mg–Au": 2.81, "Ba–Zn": 3.5}, "neighbours": {"Ba": "4 Zn at 3.50 Å, 4 Au at 3.51 Å and 8 Mg (4 at 3.80 and 4 at 3.85 Å)", "Mg": "2 Au at 2.81 Å, 2 Zn at 2.87 Å, 4 Mg at 3.22 Å and 4 Ba (2 at 3.80 and 2 at 3.85 Å) [distorted cuboctahedron]", "Au": "1 Zn at 2.76 Å, 4 Mg at 2.81 Å and 4 Ba at 3.51 Å", "Zn": "1 Au at 2.76 Å, 4 Mg at 2.87 Å and 4 Ba at 3.50 Å"}, "lowest_mixture_of_other_formulas": [{"formula": "BaMg2Au", "space_group": "Cmcm", "share_of_atoms": 0.48, "formation_energy_eV_per_atom": -0.483, "structure_is_from": "OQMD"}, {"formula": "BaMg4Au2", "space_group": "P4_2/mnm", "share_of_atoms": 0.28, "formation_energy_eV_per_atom": -0.519, "structure_is_from": "Alexandria"}, {"formula": "BaZn5", "space_group": "Cmcm", "share_of_atoms": 0.24, "formation_energy_eV_per_atom": -0.26, "structure_is_from": "the Materials Project"}], "energy_above_that_mixture_meV_per_atom": 39}, "structure": {"cell": {"a": 4.554, "c": 12.297}, "sites": [["Ba", "2a", 0, 0, 0], ["Mg", "4b", 0, 0.5, 0.2475], ["Au", "2a", 0, 0, 0.614], ["Zn", "2a", 0, 0, 0.3896]], "relaxed_in": "r²SCAN", "before_relaxation": {"source": "a calculated one from the Open Quantum Materials Database", "space_group": "I4mm", "cell": {"a": 4.558, "c": 12.503}, "sites": [["Ba", "2a", 0, 0, 0], ["Mg", "4b", 0, 0.5, 0.2476], ["Au", "2a", 0, 0, 0.6151], ["Zn", "2a", 0, 0, 0.3907]]}}, "notes_on_the_results": {"notes": ["No lower state came from starting with parallel spins. The first, coarse run had moments, which died in the relaxation."]}, "run_times": {"relaxation_and_ground_state": ["The learned potential PET-MAD, first guess at the structure, which DFT may not use (5 atoms): 13 s on 4 vCPUs (AMD EPYC).", "r²SCAN single point, 5 runs (5 atoms): from 11 s (243 k-points, light settings) to 24 s (800 k-points) on 4 vCPUs (Intel Xeon), summing to 87 s.", "r²SCAN relaxation (5 atoms, 288 k-points, spin-polarised, 5 steps): 56 s on 4 vCPUs (Intel Xeon).", "r²SCAN single point with band energies (5 atoms, 400 k-points, bands at 153 k-points): 40 s on 4 vCPUs (Intel Xeon).", "r²SCAN single point with density of states (5 atoms, 147 k-points, 1,176-point k-mesh for the density of states): 24 s on 4 vCPUs (Intel Xeon).", "r²SCAN+SOC single point with density of states (5 atoms, 147 k-points, 1,176-point k-mesh for the density of states): 25 s on 16 vCPUs (Intel Xeon).", "Together these used 21 vCPU-minutes."]}}